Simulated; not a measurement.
{"formula": "Zr3PdPt2Ga2Al", "space_group": "Amm2", "property": "electric field gradients and quadrupole couplings", "method": {"name": "r²SCAN", "program": "our DFT code", "known_error": "These runs use's own PAW data, which differ from the ground state's."}, "notes": ["The gradients are for atoms at rest. Vzz is the tensor's principal value of largest size. A coupling is the size of eQVzz/h, for the isotope's tabulated quadrupole moment Q (Stone, IAEA, INDC(NDS)-0833, 2021). A site's number counts its element's sites in the structure's order.", "Spin–orbit coupling is left out, which can move the gradients at and beside Pt. In our tests it moved some heavy elements' by next to nothing, and Bi's in Bi₂Se₃ by over half.", "We haven't compared a gradient at Pt with measurement, so the known error doesn't cover it."], "caution": "Some of these results are doubtful; see the notes after them.", "values": {"sites": {"Zr1": {"Vzz_1e21_V_per_m2": 4.7, "asymmetry": 0.76, "isotope": "91Zr", "quadrupole_coupling_size_MHz": 20.0, "highest_NQR_line_MHz": 5.51}, "Zr2": {"Vzz_1e21_V_per_m2": 4.98, "asymmetry": 0.87, "isotope": "91Zr", "quadrupole_coupling_size_MHz": 21.2, "highest_NQR_line_MHz": 5.72}, "Pd": {"Vzz_1e21_V_per_m2": 6.88, "asymmetry": 0.2, "isotope": "105Pd", "quadrupole_coupling_size_MHz": 110, "highest_NQR_line_MHz": 32.7}, "Pt": {"Vzz_1e21_V_per_m2": 28.7, "asymmetry": 0.27, "Vzz_axis": "along a"}, "Ga": {"Vzz_1e21_V_per_m2": -2.5, "asymmetry": 0.75, "isotope": "69Ga", "quadrupole_coupling_size_MHz": 10.3, "highest_NQR_line_MHz": 5.63}, "Al": {"Vzz_1e21_V_per_m2": -0.66, "asymmetry": 0.83, "isotope": "27Al", "quadrupole_coupling_size_MHz": 2.33, "highest_NQR_line_MHz": 0.633}}}, "structure": {"cell": {"a": 3.576, "b": 12.452, "c": 7.111}, "sites": [["Zr", "2a", 0, 0, 0], ["Zr", "4d", 0, 0.2018, 0.4001], ["Pd", "2a", 0, 0, 0.6001], ["Pt", "4e", 0.5, 0.1638, 0.1042], ["Ga", "4e", 0.5, 0.1324, 0.7293], ["Al", "2b", 0.5, 0, 0.3441]], "relaxed_in": "r²SCAN", "starting_structure": "a calculated one from the Open Quantum Materials Database"}, "ground_state": {"method": "r²SCAN", "program": "our DFT code", "energy_above_hull_meV_per_atom": 8, "magnetic_order": "none"}, "notes_on_the_results": {"notes": ["By Löwdin's projections in our DFT code, Pt's d orbitals hold 8.87 electrons, and dxy + dx²−y² − (dxz + dyz)/2 − dz² is −0.03, with z along the axis of Vzz. These counts move charge from anions to cations, so they compare only between sites with like neighbours, and to about 0.03 electron. A positive imbalance makes Vzz more positive, but uneven p orbitals, which aren't counted, often outweigh it.", "The gradient at Pd and Pt is what is left of large parts that cancel. In our repeats of gradients over 0.3 × 10²¹ V/m² that passed our other checks, our DFT code's and VASP's sizes differed by over a quarter at 3 of 36 sites of Pd.", "At Zr1, Zr2, Pd, Ga and Al, a coarser mesh of k-points may change the gradient by up to a quarter, or by 0.04 × 10²¹ V/m² where it is small.", "Where the asymmetry is near 1, Vzz's sign and axis say little."]}, "run_times": {"this_property": ["Our DFT code, r²SCAN single point with electric field gradients (9 atoms, 2,496 k-points): 5.2 min on 4 vCPUs (Intel Xeon).", "Our DFT code, r²SCAN single point with electric field gradients on a coarser k-mesh as a check (9 atoms, 1,248 k-points): 43 s on 4 vCPUs (Intel Xeon).", "Our DFT code, r²SCAN single point (9 atoms, 576 k-points): 59 s on 4 vCPUs (AMD EPYC).", "Together these used 28 vCPU-minutes."]}}